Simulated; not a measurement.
{"formula": "BaCu2F8", "space_group": "C2", "property": "Bader charges", "method": {"name": "r²SCAN, with Bader's analysis of the density", "program": "our DFT code", "known_error": "In our tests on over 100 crystals, our DFT code's and VASP's mean charges of an element differed by 0.01 e in the median, and by about 0.3 e at most, in perchlorates, where our DFT code's match a calculation with all the electrons."}, "notes": ["A Bader charge is not an oxidation state: in a salt it's usually smaller, and in an alloy it also counts how the atoms share the space.", "Our own script averages the atoms' charges, and gives any maximum of the density on a bond between two like atoms of a non-metal or metalloid to those atoms.", "The remaining notes are on the crystal's structure and ground state.", "In our tests on oxides and fluorides of Cu or Ag that is beyond divalent, the gap in r²SCAN was typically 45 to 65% narrower than HSE06's, which may itself be too wide."], "structure": {"cell": {"a": 12.422, "b": 5.166, "c": 5.544, "beta": 112.14}, "sites": [["Ba", "2a", 0, 0, 0], ["Cu", "4c", 0.2479, 0.0694, 0.7447], ["F", "4c", 0.1072, 0.1801, 0.6924], ["F", "4c", 0.1096, 0.4564, 0.1944], ["F", "4c", 0.1922, 0.9054, 0.4419], ["F", "4c", 0.1947, 0.7482, 0.9613]], "relaxed_in": "r²SCAN", "starting_structure": "a calculated one from the Alexandria database"}, "values": {"mean_charges_e": {"Ba": 1.79, "Cu": 1.62, "F": -0.63}, "mean_basin_volumes_Å3": {"Ba": 24.7, "Cu": 7.8, "F": 14.5}}, "ground_state": {"method": "r²SCAN", "program": "our DFT code", "energy_above_hull_meV_per_atom": 64, "magnetic_order": "none"}, "notes_on_the_results": {"notes": ["The basins leave out 5% of the cell, where the density is under 0.001 electrons per bohr³."]}, "run_times": {"this_property": ["Our DFT code, r²SCAN single point with Bader charges (11 atoms, 245 k-points): 33 s on 4 vCPUs (AMD EPYC)."]}}